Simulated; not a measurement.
{"formula": "Y2Ni3CuAs4", "space_group": "P-4m2", "property": "electric field gradients and quadrupole couplings", "method": {"name": "r²SCAN", "program": "our DFT code", "known_error": "In our tests on 74 crystals, 83 quadrupole couplings of various elements lay typically 10% from the measured ones, and within 25% four times in five, though small ones can be far off."}, "notes": ["The gradients are for atoms at rest. Vzz is the tensor's principal value of largest size. A coupling is the size of eQVzz/h, for the isotope's tabulated quadrupole moment Q (Stone, IAEA, INDC(NDS)-0833, 2021). A site's number counts its element's sites in the structure's order."], "caution": "Some of these results are doubtful; see the notes after them.", "values": {"sites": {"Y": {"Vzz_1e21_V_per_m2": -0.63, "asymmetry": 0.74}, "Ni1": {"Vzz_1e21_V_per_m2": 0.46, "asymmetry": 0.0, "isotope": "61Ni", "quadrupole_coupling_size_MHz": 1.79, "highest_NQR_line_MHz": 0.896}, "Ni2": {"Vzz_1e21_V_per_m2": 0.35, "asymmetry": 0.77, "isotope": "61Ni", "quadrupole_coupling_size_MHz": 1.37, "highest_NQR_line_MHz": 0.749}, "Cu": {"Vzz_1e21_V_per_m2": 0.27, "asymmetry": 0.0, "Vzz_axis": "along c", "isotope": "63Cu", "quadrupole_coupling_size_MHz": 1.43, "highest_NQR_line_MHz": 0.714}, "As1": {"Vzz_1e21_V_per_m2": -11.1, "asymmetry": 0.0, "isotope": "75As", "quadrupole_coupling_size_MHz": 83.3, "highest_NQR_line_MHz": 41.7}, "As2": {"Vzz_1e21_V_per_m2": -10.8, "asymmetry": 0.0, "isotope": "75As", "quadrupole_coupling_size_MHz": 81.1, "highest_NQR_line_MHz": 40.5}, "As3": {"Vzz_1e21_V_per_m2": 2.07, "asymmetry": 0.05, "isotope": "75As", "quadrupole_coupling_size_MHz": 15.6, "highest_NQR_line_MHz": 7.8}}}, "structure": {"cell": {"a": 4.143, "c": 9.417}, "sites": [["Y", "2g", 0, 0.5, 0.251], ["Ni", "1a", 0, 0, 0], ["Ni", "2g", 0, 0.5, 0.618], ["Cu", "1b", 0.5, 0.5, 0], ["As", "1c", 0.5, 0.5, 0.5], ["As", "1d", 0, 0, 0.5], ["As", "2g", 0, 0.5, 0.8644]], "relaxed_in": "r²SCAN", "starting_structure": "a calculated one from the Alexandria database"}, "ground_state": {"method": "r²SCAN", "program": "our DFT code", "energy_above_hull_meV_per_atom": 80, "magnetic_order": "none"}, "notes_on_the_results": {"notes": ["By Löwdin's projections, Cu's d orbitals hold 9.72 electrons, and dxy + dx²−y² − (dxz + dyz)/2 − dz² is +0.01, with z along the axis of Vzz. These counts move charge from anions to cations, so they compare only between sites with like neighbours, and to about 0.03 electron. A positive imbalance makes Vzz more positive, but uneven p orbitals, which aren't counted, often outweigh it.", "The gradient at Ni1 and Ni2 is less sure than the known error says. In our repeats of gradients over 0.3 × 10²¹ V/m² that passed our other checks, our DFT code's and VASP's sizes differed by over a quarter at 17 of 48 sites of Ni and 12 of 44 of Ir, against 4% of all others.", "At Y, Ni1, Ni2, As1, As2 and As3, a coarser mesh of k-points may change the gradient by up to a quarter, or by 0.04 × 10²¹ V/m² where it is small."]}, "run_times": {"this_property": ["Our DFT code, r²SCAN single point with electric field gradients (10 atoms, 2,352 k-points): 41 s on 16 vCPUs (Intel Xeon).", "Our DFT code, r²SCAN single point with electric field gradients (10 atoms, 1,152 k-points): 84 s on 4 vCPUs (Intel Xeon).", "Our DFT code, r²SCAN single point (10 atoms, 576 k-points): 57 s on 4 vCPUs (Intel Xeon).", "Together these used 20 vCPU-minutes."]}}